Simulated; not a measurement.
{"formula": "K2CaSi4O10", "space_group": "P-1", "property": "Bader charges", "method": {"name": "r²SCAN, with Bader's analysis of the density", "program": "our DFT code", "known_error": "In our tests on over 100 crystals, our DFT code's and VASP's mean charges of an element differed by 0.01 e in the median, and by about 0.3 e at most, in perchlorates, where our DFT code's match a calculation with all the electrons."}, "notes": ["Sites are numbered by element in the order of the structure's list, and are given only where an element's atoms differ by 0.05 e or more.", "A Bader charge is not an oxidation state: in a salt it's usually smaller, and in an alloy it also counts how the atoms share the space.", "Our own script averages the atoms' charges, and gives any maximum of the density on a bond between two like atoms of a non-metal or metalloid to those atoms.", "The remaining notes are on the crystal's structure and ground state.", "The gap in r²SCAN is typically 20 to 30% too narrow, by our tests."], "structure": {"cell": {"a": 7.094, "b": 8.455, "c": 10.266, "alpha": 104.63, "beta": 100.65, "gamma": 113.55}, "sites": [["K", "2i", 0.1567, 0.3191, 0.4991], ["K", "2i", 0.2087, 0.6893, 0.9254], ["Ca", "2i", 0.2562, 0.2073, 0.0922], ["Si", "2i", 0.1204, 0.8798, 0.2403], ["Si", "2i", 0.281, 0.6146, 0.3106], ["Si", "2i", 0.3129, 0.1419, 0.751], ["Si", "2i", 0.4106, 0.8159, 0.6383], ["O", "2i", 0.0728, 0.1302, 0.6902], ["O", "2i", 0.0806, 0.9104, 0.093], ["O", "2i", 0.1359, 0.6863, 0.2192], ["O", "2i", 0.1782, 0.3975, 0.2421], ["O", "2i", 0.2722, 0.6729, 0.4733], ["O", "2i", 0.2776, 0.9332, 0.6716], ["O", "2i", 0.3466, 0.0467, 0.361], ["O", "2i", 0.4039, 0.2124, 0.9178], ["O", "2i", 0.4215, 0.7065, 0.7408], ["O", "2i", 0.4658, 0.2776, 0.682]], "relaxed_in": "r²SCAN", "starting_structure": "a calculated one from the Open Quantum Materials Database"}, "values": {"mean_charges_e": {"K": 0.88, "Ca": 1.63, "Si": 3.33, "O": -1.67}, "charges_of_unlike_sites_e": {"O1": -1.69, "O2": -1.63, "O3": -1.7, "O4": -1.63, "O5": -1.7, "O6": -1.7, "O7": -1.7, "O8": -1.63, "O9": -1.63, "O10": -1.7}, "mean_basin_volumes_Å3": {"K": 20.7, "Ca": 13.1, "Si": 2.8, "O": 18.7}}, "ground_state": {"method": "r²SCAN", "program": "our DFT code", "energy_above_hull_meV_per_atom": 0, "magnetic_order": "none"}, "notes_on_the_results": {"notes": ["The basins leave out 2% of the cell, where the density is under 0.001 electrons per bohr³."]}, "run_times": {"this_property": ["Our DFT code, r²SCAN single point with Bader charges (34 atoms, 96 k-points): 40 s on 16 vCPUs (Intel Xeon)."]}}